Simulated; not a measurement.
{"formula": "RhPt3Bi4", "space_group": "P2/m", "property": "relaxed structure and formation energy", "method": {"name": "r²SCAN", "program": "dft", "known_error": "On compounds other than oxides and halides in our tests, it missed measured formation enthalpies by 0.06 eV per atom and volumes by 1.6% on average. Its competing phases and elements may have used any of our builds. Put on one zero, their energies agreed within 0.13 meV per atom in nine of ten, but about one magnetic run in fifty ended in another state."}, "notes": ["A learned potential took the relaxation's first steps, and DFT finished it. No distortion of lower symmetry was looked for, except any that an order of spins or orbitals brings, so the crystal may be unstable against one.", "The values with spin–orbit coupling rest on a further run, with no atom moved. All the others leave it out. In our tests on four compounds of Pb, formation energies lay 0.12 eV per atom below measured enthalpies on average without the coupling, and 0.03 below with it.", "The hull is built from a list of measured and predicted phases of these elements, in the same method. Most of those were relaxed by a learned potential and then loosely by DFT, which in a few left the potential's cell as it was.", "In our tests the cohesive energies of 22 transition metals missed by 0.4 eV per atom on average, and a compound carries its elements' errors in proportion.", "Without spin–orbit coupling, which lowers free atoms of Tl, Pb, Bi and Po, the cohesive energy is too high.", "The states at the Fermi level are averaged over about 0.1 eV.", "A label such as Pt1 counts that element's sites, in the structure's order.", "The formation energy is relative to fcc Rh, fcc Pt and rhombohedral Bi.", "Our list of phases has no other structure of this formula, so none was compared."], "structure": {"cell": {"a": 5.578, "b": 4.309, "c": 7.497, "beta": 90.14}, "sites": [["Rh", "1a", 0, 0, 0], ["Pt", "1d", 0.5, 0, 0], ["Pt", "1f", 0, 0.5, 0.5], ["Pt", "1h", 0.5, 0.5, 0.5], ["Bi", "2m", 0.2475, 0, 0.3279], ["Bi", "2n", 0.2433, 0.5, 0.8377]], "relaxed_in": "r²SCAN", "before_relaxation": {"source": "a guess, made by putting other elements into another crystal's structure, and relaxing or resizing it with learned potentials", "space_group": "P2/m", "cell": {"a": 5.574, "b": 4.329, "c": 7.508, "beta": 90.08}, "sites": [["Rh", "1a", 0, 0, 0], ["Pt", "1d", 0.5, 0, 0], ["Pt", "1f", 0, 0.5, 0.5], ["Pt", "1h", 0.5, 0.5, 0.5], ["Bi", "2m", 0.2474, 0, 0.3287], ["Bi", "2n", 0.245, 0.5, 0.8374]]}}, "values": {"formation_energy_eV_per_atom": -0.251, "energy_above_hull_meV_per_atom": 5, "cohesive_energy_eV_per_atom": 4.2, "band_gap_eV": 0.0, "states_at_fermi_level_per_eV_per_atom": 0.44, "unenhanced_sommerfeld_coefficient_mJ_per_K2_per_mol_of_atoms": 1.04, "density_g_per_cm3": 14.04, "volume_Å3_per_atom": 22.52, "magnetic_order": "none", "formation_energy_with_spin_orbit_eV_per_atom": -0.138, "band_gap_with_spin_orbit_eV": 0.0, "states_at_fermi_level_with_spin_orbit_per_eV_per_atom": 0.45, "dimensions_of_bonding": 3, "is_polar": false, "nearest_neighbours_Å": {"Pt–Pt": 2.79, "Rh–Pt": 2.79, "Rh–Bi": 2.82}, "neighbours": {"Rh": "2 Pt at 2.79 Å and 6 Bi at 2.82 Å", "Pt1": "2 Rh at 2.79 Å and 6 Bi (2 at 2.84 and 4 at 2.86 Å)", "Pt2": "2 Pt at 2.79 Å and 6 Bi at 2.87 Å", "Pt3": "2 Pt at 2.79 Å and 6 Bi (4 at 2.88 and 2 at 2.91 Å)", "Bi1": "1 Rh at 2.82 Å and 5 Pt (1 at 2.84, 2 at 2.87 and 2 at 2.88 Å)", "Bi2": "2 Rh at 2.82 Å and 4 Pt (2 at 2.86, 1 at 2.87 and 1 at 2.91 Å)"}, "shortest_distances_of_other_pairs_Å": {"Bi–Bi": 3.65}, "lowest_mixture_of_other_formulas": [{"formula": "PtBi", "space_group": "P6_3/mmc", "share_of_atoms": 0.75, "formation_energy_eV_per_atom": -0.277, "structure_is_from": "the Materials Project"}, {"formula": "RhBi", "space_group": "P6_3/mmc", "share_of_atoms": 0.25, "formation_energy_eV_per_atom": -0.192, "structure_is_from": "the Materials Project"}], "energy_above_that_mixture_meV_per_atom": 5}, "notes_on_the_results": {"notes": ["The relaxed crystal is itself among the listed phases, one built by analogy with a form of RhPt₃Ge₄.", "No lower state came from starting with parallel or opposed spins."]}, "run_times": {"relaxation_and_ground_state": ["The learned potential PET-MAD, first guess at the structure, which DFT may not use (8 atoms): 9 s on 4 vCPUs (AMD EPYC).", "r²SCAN single point, 9 runs (8 atoms): from 8 s (192 k-points, light settings) to 22 s (180 k-points, spin-polarised, light settings) on 4 vCPUs (AMD EPYC), summing to 2.1 min.", "r²SCAN single point, 6 runs: from 11 s (8 atoms, 480 k-points) to 19 s (16 atoms, 98 k-points, spin-polarised, light settings) on 16 vCPUs (AMD EPYC), summing to 90 s.", "r²SCAN relaxation, 2 runs (8 atoms, 4 steps): 11 s (224 k-points) and 16 s (480 k-points) on 16 vCPUs (AMD EPYC).", "r²SCAN single point with band energies (8 atoms, 240 k-points, bands at 344 k-points): 13 s on 16 vCPUs (AMD EPYC).", "r²SCAN single point with density of states (8 atoms, 96 k-points, 768-point k-mesh for the density of states): 13 s on 16 vCPUs (AMD EPYC).", "r²SCAN+SOC single point with density of states (8 atoms, 96 k-points, 768-point k-mesh for the density of states): 36 s on 16 vCPUs (AMD EPYC).", "Together these used 57 vCPU-minutes."]}}